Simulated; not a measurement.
{"formula": "KAg5Cl6", "space_group": "C2/m", "property": "refractive index and optical absorption", "method": {"name": "r²SCAN by independent particles, moved to HSE06's gap, without excitons, local fields, phonons or spin–orbit coupling", "program": "dft", "known_error": "In our tests on 54 crystals with direct gaps over 1.2 eV, it missed the refractive index measured below the gap by 3% on average, while Abbe numbers were about a quarter too high, and absorption near the edge was often only half the measured."}, "notes": ["The onsets share the error of HSE06's gap. In our tests on 80 compounds of Cu or Ag, HSE06 missed the measured gap by 0.35 eV on average, and was usually too narrow.", "The remaining notes are on the crystal's structure and ground state.", "r²SCAN puts Cu's and Ag's filled d levels too high, so such a compound's gap is typically 1 to 2 eV too narrow, and can close."], "values": {"refractive_index_at_long_wavelengths": 1.96, "electronic_permittivity": 3.83, "refractive_index_at_589_nm": 2.01, "birefringence_at_long_wavelengths": 0.004, "birefringence_at_589_nm": 0.005, "abbe_number": 27, "onset_of_direct_absorption_at_1_per_μm_eV": 4.12, "onset_above_band_gap_eV": 1.17, "onset_of_direct_absorption_at_10_per_μm_eV": 4.8, "direct_absorption_at_589_nm_per_μm": 0, "efficiency_of_an_ideal_solar_cell_0.5_μm_thick_by_direct_absorption_percent": 0.3}, "structure": {"cell": {"a": 6.936, "b": 11.997, "c": 6.911, "beta": 109.2}, "sites": [["K", "2a", 0, 0, 0], ["Ag", "2d", 0, 0.5, 0.5], ["Ag", "4g", 0, 0.3317, 0], ["Ag", "4h", 0, 0.1614, 0.5], ["Cl", "4i", 0.2615, 0, 0.7275], ["Cl", "8j", 0.2278, 0.3212, 0.7455]], "relaxed_in": "r²SCAN", "starting_structure": "a calculated one from the Alexandria database"}, "ground_state": {"method": "r²SCAN", "program": "dft", "energy_above_hull_meV_per_atom": 12, "magnetic_order": "none"}, "notes_on_the_results": {"notes": ["Every transition is moved up by 0.95 eV, which makes the least direct gap 2.97 eV, as in HSE06. The band gap in HSE06 is 2.95 eV, and without phonons nothing is absorbed between the two.", "The transition across r²SCAN's least direct gap, at Γ, is forbidden or nearly so: its Kane energy 2|p|²/m is under 0.01 eV. The first transition at that point whose mean Kane energy is 1 eV or more lies 1.86 eV higher.", "Direct absorption that is under 1 per μm, but can still matter in a thick piece, begins at the least direct gap of 2.97 eV.", "Some polarisation reaches 1 per μm at 3.92 eV, and at 4.42 eV all of them do, a spread of 0.49 eV. The first polarisation lies at 47° from a and the last at 23° from c, 86° apart.", "Up to 10 eV, the mean ε₂, smoothed by 0.1 eV, has peaks of 4.4 at 6.5 eV and 3.6 at 7.7 eV.", "Sunlight (AM1.5G) offers 2.2 mA/cm² above the band gap of 2.95 eV, of which a film 500 nm thick on a mirror, with no reflection at its front, absorbs 0.1. With only the radiative loss of a perfect absorber with that gap, a film's efficiency would be 0.3%."]}, "run_times": {"this_property": ["HSE06 single point with band energies (12 atoms, 36 k-points, bands at 4 k-points): 36 s on 16 vCPUs (Intel Xeon).", "r²SCAN single point with independent-particle optics (12 atoms, 4×4×4 k-mesh, 124 bands, k·p interpolation between the k-points): 96 s on 4 vCPUs (Intel Xeon).", "r²SCAN single point with independent-particle optics (12 atoms, 4×4×4 k-mesh, 1 k-point for the optics, 21 empty bands): 23 s on 4 vCPUs (Intel Xeon).", "Together these used 18 vCPU-minutes."]}}